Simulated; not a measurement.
{"formula": "Zr4Fe", "space_group": "I4/m", "property": "relaxed structure and formation energy", "method": {"name": "r²SCAN", "program": "dft", "known_error": "On magnetic metals in our tests, it missed measured formation enthalpies by 0.08 eV per atom and volumes by 2% on average. Its competing phases and elements may have used any of our builds. Put on one zero, their energies agreed within 0.13 meV per atom in nine of ten, but about one magnetic run in fifty ended in another state."}, "notes": ["A learned potential took the relaxation's first steps, and DFT finished it. No distortion of lower symmetry was looked for, except any that an order of spins or orbitals brings, so the crystal may be unstable against one.", "The hull is built from a list of measured and predicted phases of these elements, in the same method. Most of those were relaxed by a learned potential and then loosely by DFT, which in a few left the potential's cell as it was.", "In our tests the cohesive energies of 22 transition metals missed by 0.4 eV per atom on average, and a compound carries its elements' errors in proportion.", "The states at the Fermi level are averaged over about 0.1 eV.", "The formation energy is relative to ω-Zr (lower in r²SCAN than its usual form) and ferromagnetic bcc Fe.", "Our list of phases has no other structure of this formula, so none was compared.", "r²SCAN puts the magnetic metals Cr, Fe and Co too low in energy beside many of their compounds, so one that has been made can seem unstable, most of all where that element is among its competing phases. In our tests, the formation energies of CoSb, Co₂P, Zr₂Co, HfCo₂, FeGe, FeSi and Cr₃Si lay about 0.1 to 0.2 eV per atom above measured ones, but those of Pt's alloys with Cr or Fe (CrPt₃, FePt, FePt₃ and Fe₃Pt) lay about as far below.", "r²SCAN can give a metal moments that are too large, or that the real one lacks, and can choose the wrong order."], "values": {"formation_energy_eV_per_atom": 0.025, "energy_above_hull_meV_per_atom": 85, "cohesive_energy_eV_per_atom": 5.46, "band_gap_eV": 0.0, "states_at_fermi_level_per_eV_per_atom": 1.13, "unenhanced_sommerfeld_coefficient_mJ_per_K2_per_mol_of_atoms": 2.66, "density_g_per_cm3": 6.81, "volume_Å3_per_atom": 20.53, "magnetic_order": "antiferromagnetic", "kind_of_order_is_decided_in_this_method": true, "net_moment_μB_per_formula_unit": 0.0, "dimensions_of_bonding": 3, "is_polar": false, "nearest_neighbours_Å": {"Zr–Fe": 2.78}, "neighbours": {"Zr": "2 Fe at 2.78 Å (73° apart) and 10 Zr at 3.14 to 3.30 Å", "Fe": "8 Zr at 2.78 Å [cube]"}, "shortest_distances_of_other_pairs_Å": {"Fe–Fe": 3.3}, "lowest_mixture_of_other_formulas": [{"formula": "Zr", "share_of_atoms": 0.7}, {"formula": "ZrFe2", "space_group": "Fd-3m", "share_of_atoms": 0.3, "formation_energy_eV_per_atom": -0.199, "structure_is_from": "the Materials Project"}], "energy_above_that_mixture_meV_per_atom": 85}, "structure": {"cell": {"a": 7.883, "c": 3.303}, "sites": [["Zr", "8h", 0.2292, 0.4178, 0], ["Fe", "2a", 0, 0, 0]], "relaxed_in": "r²SCAN", "before_relaxation": {"source": "a calculated one from the Alexandria database", "space_group": "I4/m", "cell": {"a": 7.876, "c": 3.277}, "sites": [["Zr", "8h", 0.2284, 0.4182, 0], ["Fe", "2a", 0, 0, 0]]}}, "notes_on_the_results": {"notes": ["The relaxed crystal is itself among the listed phases, one from Alexandria."]}, "run_times": {"relaxation_and_ground_state": ["The learned potential PET-OMat, first guess at the structure, which DFT may not use (5 atoms): 9 s on 4 vCPUs (AMD EPYC).", "r²SCAN single point, 8 runs: from 8 s (5 atoms, 81 k-points, spin-polarised) to 27 s (5 atoms, 1,029 k-points, spin-polarised) on 4 vCPUs (AMD EPYC), summing to 2.0 min.", "r²SCAN single point, 8 runs (spin-polarised): from 6 s (10 atoms, 324 k-points, light settings) to 1.7 min (20 atoms, 192 k-points, light settings) on 16 vCPUs, summing to 3.9 min.", "r²SCAN relaxation (5 atoms, 375 k-points, spin-polarised, 5 steps): 12 s on 16 vCPUs (AMD EPYC).", "r²SCAN single point with band energies (10 atoms, 450 k-points, bands at 165 k-points, spin-polarised): 19 s on 16 vCPUs (AMD EPYC).", "Together these used 79 vCPU-minutes."]}}